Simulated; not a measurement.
{"formula": "Ca2CrF6", "space_group": "P2_1/c", "property": "a calculation that gave no result", "of": {"calculation": "magnetocrystalline anisotropy", "settings": {"functional": "r2SCAN", "self-consistent": false}}, "method": {"name": "magnetocrystalline anisotropy, for the crystal as relaxed in r²SCAN+U (U = 1 eV on Cr)", "program": "dft"}, "notes": ["The remaining notes are on the crystal's structure and ground state.", "In our tests on five chlorides and bromides, the gap in r²SCAN with a U was up to 1.5 eV too narrow. We have tested no fluoride, whose gap may be several eV too narrow.", "r²SCAN+U can choose the wrong magnetic order, or give one to a crystal that really has none."], "caution": "The crystal's structure or ground state is in some doubt; see the notes after the results.", "structure": {"cell": {"a": 5.729, "b": 5.479, "c": 10.597, "beta": 118.27}, "sites": [["Ca", "4e", 0.3161, 0.0499, 0.8042], ["Cr", "2a", 0, 0, 0], ["F", "4e", 0.0176, 0.1601, 0.1749], ["F", "4e", 0.3259, 0.1602, 0.018], ["F", "4e", 0.3351, 0.7289, 0.1622]], "relaxed_in": "r²SCAN+U (U = 1 eV on Cr)", "starting_structure": "a calculated one from the Alexandria database"}, "ground_state": {"method": "r²SCAN+U", "program": "dft", "energy_above_hull_meV_per_atom": 113, "magnetic_order": "ferromagnetic", "kind_of_order_is_decided_in_this_method": false}, "notes_on_the_results": {"notes": ["The anisotropy is not settled, since second variation comes out unstable, and self-consistent runs alone aren't made for an order of so low a symmetry. The finest k-mesh has 36 points, with a smearing of 0.05 eV. An unstable response may be the method's fault, or the calculated collinear order may be no minimum.", "The remaining notes are on the crystal's structure and ground state.", "The magnetic order is undecided, since the lowest states are too close to rank with confidence."]}, "run_times": {"this_calculation": ["r²SCAN single point with force-theorem magnetic anisotropy, stopped by an error, 3 runs (18 atoms, 36 k-points, spin-polarised): 36 to 71 s each on 16 vCPUs (Intel Xeon), summing to 2.6 min.", "r²SCAN single point (18 atoms, 36 k-points, spin-polarised): 45 s on 4 vCPUs (Intel Xeon).", "pymatgen, Ewald sums of magnetic dipoles: 1 s on 4 vCPUs (AMD EPYC).", "Together these used 45 vCPU-minutes."]}}